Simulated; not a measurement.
{"formula": "Sc4P2Se", "space_group": "R-3m", "property": "magnetic ground state among collinear orders", "method": {"name": "r²SCAN", "program": "dft", "known_error": "On metals with no moment on V to Ni or in an f shell in our tests, it told rightly whether a magnet has a net moment or is an antiferromagnet in 4 of 7, gave moments to 7 of 18 that have no magnetic order, and made weak magnets' moments several times too large. Its competing phases and elements may have used any of our builds. Put on one zero, their energies agreed within 0.13 meV per atom in nine of ten, but about one magnetic run in fifty ended in another state."}, "notes": ["The moments are spins alone, and a site's is that within a sphere whose radius is about 0.4 of its atom's shortest bond.", "A label such as Sc1 counts that element's sites, in the structure's order.", "r²SCAN can give a metal moments that are too large, or that the real one lacks, and can choose the wrong order."], "caution": "Some of these results are doubtful; see the notes after them.", "values": {"magnetic_order": "antiferromagnetic", "kind_of_order_is_decided_in_this_method": true, "net_moment_μB_per_formula_unit": 0.0, "site_moments_μB": {"Sc1": [0.15, -0.15]}, "list_of_orders": [{"order": "spins opposed in all of the Sc1–Sc1 pairs at 3.48 Å and all at 9.36 Å", "energy_meV_per_magnetic_atom": -17.7}, {"order": "the ground state's order (spins opposed in all of the Sc1–Sc1 pairs at 3.48 Å and none at 9.36 Å)", "energy_meV_per_magnetic_atom": -16.9}, {"order": "spins opposed in none of the Sc1–Sc1 pairs at 3.48 Å and all at 9.36 Å (0.3 μB on Sc)", "energy_meV_per_magnetic_atom": -0.5}, {"order": "parallel spins (0.2 μB on Sc)", "energy_meV_per_magnetic_atom": 0}]}, "structure": {"cell": {"a": 3.73, "c": 36.287}, "sites": [["Sc", "6c", 0, 0, 0.1282], ["Sc", "6c", 0, 0, 0.2853], ["P", "6c", 0, 0, 0.4213], ["Se", "3a", 0, 0, 0]], "relaxed_in": "r²SCAN", "starting_structure": "a calculated one from the Alexandria database"}, "ground_state": {"method": "r²SCAN", "program": "dft", "energy_above_hull_meV_per_atom": 71}, "notes_on_the_results": {"notes": ["By their coarse meshes of k-points, the list's energies can be several meV off.", "Spins are opposed in all of the Sc1–Sc1 pairs at 3.53 Å and in none at 3.73 Å. The spins form (001) layers 2.8 to 9.3 Å apart, two up and two down.", "This is the lowest state found from nine collinear starts. The list's distances and energies, per magnetic atom, are from rougher runs with fewer k-points, on the structure relaxed from parallel spins. With the two compared states relaxed and with the full k-points, this state lies 21 meV per magnetic atom below parallel spins. The order that is lowest in the list has no final run to set against this one, so the pattern of the opposed spins is in doubt. The list leaves out further states, from +9.8 up. The atoms that count as magnetic here are half of the Sc."]}}